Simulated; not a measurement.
{"formula": "Ca2GeP2", "space_group": "P2_1/c", "property": "refractive index and optical absorption", "method": {"name": "r²SCAN by independent particles, moved to HSE06's gap, without excitons, local fields, phonons or spin–orbit coupling", "program": "dft", "known_error": "In our tests on 54 crystals with direct gaps over 1.2 eV, it missed the refractive index measured below the gap by 3% on average, while Abbe numbers were about a quarter too high, and absorption near the edge was often only half the measured."}, "notes": ["Coordinates of k are in the reciprocal axes of the conventional cell."], "values": {"refractive_index_at_long_wavelengths": 3.33, "electronic_permittivity": 11.1, "refractive_index_at_589_nm": 3.72, "refractive_index_at_589_nm_by_polarisation": {"at 6° from a": 2.94, "along b": 3.6, "nearly perpendicular to the ab plane": 4.61}, "birefringence_at_long_wavelengths": 0.185, "birefringence_at_589_nm": 1.666, "abbe_number": null, "onset_of_direct_absorption_at_1_per_μm_eV": 1.24, "onset_above_band_gap_eV": 0.27, "onset_of_direct_absorption_at_10_per_μm_eV": 1.74, "direct_absorption_at_589_nm_per_μm": 27, "efficiency_of_an_ideal_solar_cell_0.5_μm_thick_by_direct_absorption_percent": 23.6}, "structure": {"cell": {"a": 7.909, "b": 8.631, "c": 6.909, "beta": 105.41}, "sites": [["Ca", "4e", 0.0033, 0.1327, 0.2544], ["Ca", "4e", 0.4636, 0.6641, 0.0975], ["Ge", "4e", 0.3517, 0.0461, 0.9842], ["P", "4e", 0.2237, 0.6113, 0.6703], ["P", "4e", 0.2432, 0.1148, 0.6565]], "relaxed_in": "r²SCAN", "starting_structure": "a guess, made by putting other elements into another crystal's structure, and relaxing or resizing it with learned potentials"}, "ground_state": {"method": "r²SCAN", "program": "dft", "energy_above_hull_meV_per_atom": 60, "magnetic_order": "none"}, "notes_on_the_results": {"notes": ["Every transition is moved up by 0.27 eV, which makes the least direct gap 1.18 eV, as in HSE06. The band gap in HSE06 is 0.97 eV, and without phonons nothing is absorbed between the two.", "The transition across r²SCAN's least direct gap, at a point near k = (0.32, 0, −0.22), is weak: its Kane energy 2|p|²/m is 0.24 eV, as a mean over polarisations. The first transition at that point whose mean Kane energy is 1 eV or more lies 1.38 eV higher.", "Some polarisation reaches 1 per μm at 1.19 eV, and at 1.64 eV all of them do, a spread of 0.45 eV. The first polarisation lies along b and the last at 4° from c, 90° apart.", "Up to 8 eV, the mean ε₂, smoothed by 0.1 eV, has peaks of 8.7 at 2.1 eV and 13 at 3.4 eV.", "Light of 589 nm lies above the direct gap, so the index there is the real part of a complex one, which we haven't tested and which can change fast with the wavelength. The mean index doesn't rise from 656 nm to 486, where it is 4.08 and 3.79, so it has no Abbe number.", "Sunlight (AM1.5G) offers 50.0 mA/cm² above the band gap of 0.97 eV, of which a film 500 nm thick on a mirror, with no reflection at its front, absorbs 38.1 by direct transitions. With only the radiative loss of a perfect absorber with that gap, a film's efficiency would be 23.6%.", "The onsets share the error of HSE06's gap. In our tests on 27 semiconductors to which it gave under 1 eV, HSE06 missed the measured gap by 0.2 eV on average.", "The remaining notes are on the crystal's structure and ground state.", "At its size, the gap in r²SCAN is typically 20 to 40% too narrow, by our tests, and can be under half the real one."]}, "run_times": {"this_property": ["HSE06 single point with band energies (20 atoms, 36 k-points, bands at 7 k-points): 56 s on 32 vCPUs (AMD EPYC).", "r²SCAN single point with independent-particle optics (20 atoms, 72 k-points, 36-point k-mesh for the optics, 213 bands, k·p interpolation between the k-points): 50 s on 16 vCPUs (AMD EPYC).", "r²SCAN single point with independent-particle optics (20 atoms, 72 k-points, 1 k-point for the optics, 70 empty bands): 18 s on 16 vCPUs (AMD EPYC).", "Together these used 48 vCPU-minutes."]}}